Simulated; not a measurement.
{"formula": "Rb2PtS2", "space_group": "Cmc2_1", "property": "spin–orbit splittings at the band edges", "method": {"name": "r²SCAN with spin–orbit coupling", "program": "dft", "known_error": "In our tests on 11 semiconductors with no atom heavier than tellurium, r²SCAN's split-off energies were typically 5% under the measured ones (in Carrier and Wei, arXiv:cond-mat/0403409), while its gaps are usually too narrow, and its spin splittings have had only one test against measurement (Sakano et al., arXiv:1205.3005)."}, "notes": ["The bands, and so the gap, were made self-consistent with spin–orbit coupling, with no atom moved.", "Coordinates of k are in the reciprocal axes of the conventional cell.", "The remaining notes are on the crystal's structure and ground state.", "The gap in r²SCAN+rVV10 is typically 20 to 30% too narrow, by our tests."], "structure": {"cell": {"a": 3.635, "b": 12.014, "c": 12.196}, "sites": [["Rb", "4a", 0, 0.0778, 0], ["Rb", "4a", 0, 0.3291, 0.2072], ["Pt", "4a", 0, 0.3715, 0.8681], ["S", "4a", 0, 0.0557, 0.2651], ["S", "4a", 0, 0.2001, 0.4713]], "relaxed_in": "r²SCAN+rVV10", "starting_structure": "a guess, made by putting other elements into another crystal's structure, and relaxing or resizing it with learned potentials"}, "values": {"r²SCAN_gap_without_the_coupling_eV": 1.51, "r²SCAN_gap_with_the_coupling_eV": 1.49, "valence_top_at": "near k = (0, 0.08, 0)", "conduction_bottom_at": "near k = (0.25, 0.42, 0)", "valence_spin_splitting_meV": 7, "valence_spin_splitting_coefficient_α_eV_Å": 0.08, "conduction_spin_splitting_meV": 9}, "ground_state": {"method": "r²SCAN+rVV10", "program": "dft", "energy_above_hull_meV_per_atom": 31, "magnetic_order": "none"}, "notes_on_the_results": {"notes": ["Without the coupling, neither edge is a threefold level that lies clear of the other bands, so no split-off energy is given.", "Spins at the valence edge: the band's two branches lie 6.9 meV apart. The edge lies 0.044 Å⁻¹ from Γ, where time reversal makes them meet, and 1.2 meV higher than the band there. Near Γ they part by 2αk, with a linear coefficient α of 0.08 eV Å along [0 1 0] and next to nothing across it. The spins keep mostly to one axis, along [1 0 0]. Their component along it makes up 100% of their squared length, with each direction of k weighted by its splitting squared. Rashba's pattern makes up 54% of the spins' squared length, with the same weights.", "Spins at the conduction edge: the band's two branches lie 9.2 meV apart. The edge is a valley away from the k-points at which time reversal makes them meet, so it has no linear coefficient.", "The remaining notes are on the crystal's structure and ground state.", "The crystal lies 31 meV per atom above another structure of this formula, a measured one (COD 1534324) in space group Immm."]}, "run_times": {"this_property": ["r²SCAN single point, 2 runs (10 atoms): 13 s (48 k-points) and 22 s (180 k-points) on 4 vCPUs (Intel Xeon).", "r²SCAN single point with band energies, 3 runs (10 atoms, 48 k-points): from 20 s (bands at 20 k-points) to 32 s (bands at 51 k-points) on 4 vCPUs (Intel Xeon), summing to 80 s.", "r²SCAN+SOC single point with band energies (10 atoms, 48 k-points, with a search for the band edges over many further k-points): 42 s on 16 vCPUs (Intel Xeon).", "Together these used 19 vCPU-minutes."]}}